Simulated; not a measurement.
{"formula": "Ag2CdSiTe4", "space_group": "I-42m", "property": "refractive index and optical absorption", "method": {"name": "r²SCAN+rVV10 by independent particles, moved to HSE06's gap, without excitons, local fields, phonons or spin–orbit coupling", "program": "dft", "known_error": "In our tests on 54 crystals with direct gaps over 1.2 eV, it missed the refractive index measured below the gap by 3% on average, while Abbe numbers were about a quarter too high, and absorption near the edge was often only half the measured."}, "notes": ["If p, d or f levels of Te form a band edge, spin–orbit coupling mixes them, which can shrink the spread between polarisations.", "The onsets share the error of HSE06's gap. In our tests on 80 compounds of Cu or Ag, HSE06 missed the measured gap by 0.35 eV on average, and was usually too narrow.", "The remaining notes are on the crystal's structure and ground state.", "r²SCAN+rVV10 puts Cu's and Ag's filled d levels too high, so such a compound's gap is typically 0.6 to 1.1 eV too narrow, and can close.", "With spin–orbit coupling a gap in r²SCAN+rVV10 is usually too narrow, so it needn't be nearer the real one than the gap without."], "caution": "Some of these results are doubtful; see the notes after them.", "values": {"refractive_index_at_long_wavelengths": 2.96, "electronic_permittivity": 8.77, "refractive_index_at_589_nm": 3.42, "refractive_index_at_589_nm_by_polarisation": {"across c": 3.34, "along c": 3.59}, "birefringence_at_long_wavelengths": 0.064, "birefringence_at_589_nm": 0.252, "abbe_number": null, "onset_of_direct_absorption_at_1_per_μm_eV": 1.18, "onset_above_band_gap_eV": 0.07, "onset_of_direct_absorption_at_10_per_μm_eV": 2.03, "direct_absorption_at_589_nm_per_μm": 14, "efficiency_of_an_ideal_solar_cell_0.5_μm_thick_by_direct_absorption_percent": 30.1}, "structure": {"cell": {"a": 6.272, "c": 12.604}, "sites": [["Ag", "4d", 0, 0.5, 0.25], ["Cd", "2a", 0, 0, 0], ["Si", "2b", 0, 0, 0.5], ["Te", "8i", 0.2276, 0.2276, 0.3785]], "relaxed_in": "r²SCAN+rVV10", "starting_structure": "a calculated one, made by putting other elements into a structure from the Materials Project or the Crystallography Open Database and relaxing it with the learned potential PET-OMat"}, "ground_state": {"method": "r²SCAN+rVV10", "program": "dft", "energy_above_hull_meV_per_atom": 13, "magnetic_order": "none"}, "notes_on_the_results": {"notes": ["Every transition is moved up by 0.46 eV, which makes the least direct gap 1.11 eV, as in HSE06. That is also its band gap.", "The transition across r²SCAN+rVV10's least direct gap, at Γ, is allowed: its Kane energy 2|p|²/m is 3.9 eV, as a mean over polarisations (5.9 across c and 0.00 along c). That is summed over the 2 transitions within about 0.03 eV of the lowest.", "Some polarisation reaches 1 per μm at 1.14 eV, and at 1.37 eV all of them do, a spread of 0.22 eV. By axis, it is first reached at 1.14 eV across c and 1.37 eV along c.", "Up to 8 eV, the mean ε₂, smoothed, has a peak of 12 at 4.6 eV.", "Light of 589 nm lies above the direct gap, so the index there is the real part of a complex one, which we haven't tested and which can change fast with the wavelength. The mean index doesn't rise from 656 nm to 486, where it is 3.41 and 3.12, so it has no Abbe number.", "Sunlight (AM1.5G) offers 44.0 mA/cm² above the band gap of 1.11 eV, of which a film 500 nm thick on a mirror, with no reflection at its front, absorbs 40.0. With only the radiative loss of a perfect absorber with that gap, a film's efficiency would be 30.1%.", "Spin–orbit coupling, which is left out, narrows the least direct gap by 0.23 eV, and may move the onsets by as much."]}, "run_times": {"this_property": ["HSE06 single point with band energies (8 atoms, 75 k-points, bands at 2 k-points): 90 s on 16 vCPUs (Intel Xeon).", "HSE06 single point (8 atoms, 75 k-points): 54 s on 16 vCPUs (AMD EPYC).", "r²SCAN+rVV10 single point with independent-particle optics, 2 runs (8 atoms, 147 k-points): 25 s (1 k-point for the optics, 14 empty bands) and 2.2 min (44 empty bands) on 4 vCPUs (AMD EPYC).", "Together these used 49 vCPU-minutes."]}}